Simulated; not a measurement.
{"formula": "Mg2CoNpO6", "space_group": "R3", "property": "magnetic ground state among collinear orders", "method": {"name": "r²SCAN+U (U = 2.3 eV on Co and 1 eV on Np)", "program": "dft", "known_error": "On oxides and halides with a U in our tests, it told rightly whether a magnet has a net moment or is an antiferromagnet in 158 of 184, missed measured ordered moments by 0.3 μB on average, and gave an order to 10 of 11 that really have none."}, "notes": ["The moments are spins alone, and a site's is that within a sphere whose radius is about 0.4 of its atom's shortest bond.", "A label such as O1 counts that element's sites, in the structure's order.", "The values with spin–orbit coupling rest on a further run, with no atom moved and the spins started along c. All the others leave it out. A small change in an actinide's spin doesn't show that the coupling matters little.", "The moments on neptunium are the spins alone, without the orbital moment, which opposes the spin and is usually as large or larger. The real moments on neptunium, and their order, may be quite different, or they may vanish.", "In our tests on oxides, the gap in r²SCAN with a U missed measured ones by 0.5 eV on average, and was about as often too wide as too narrow.", "With spin–orbit coupling a gap in r²SCAN+U is usually too narrow, so it needn't be nearer the real one than the gap without."], "caution": "Some of these results are doubtful; see the notes after them.", "values": {"magnetic_order": "ferromagnetic", "kind_of_order_is_decided_in_this_method": true, "net_moment_μB_per_formula_unit": 4.0, "magnetisation_T": 0.41, "site_moments_μB": {"Co": 2.58, "Np": 1.17, "O1": -0.03, "O2": -0.03}, "with_spin_orbit": {"sizes_of_spin_moments_μB": {"Co": 2.58, "Np": 1.07}, "net_spin_moment_μB_per_formula_unit": 3.94}, "without_it_on_the_same_k_points": {"sizes_of_spin_moments_μB": {"Co": 2.58, "Np": 1.17}, "net_spin_moment_μB_per_formula_unit": 4.0}, "list_of_orders": [{"order": "parallel spins", "energy_meV_per_magnetic_atom": 0}, {"order": "spins opposed in 1/6 of the Co–Np pairs at 3.81 Å and 1/6 at 3.91 Å", "energy_meV_per_magnetic_atom": 5.0}, {"order": "spins opposed in 1/3 of the Co–Np pairs at 3.81 Å and 1/3 at 3.91 Å", "energy_meV_per_magnetic_atom": 9.2}, {"order": "spins opposed in none of the Co–Np pairs at 3.81 Å and all at 3.91 Å", "energy_meV_per_magnetic_atom": 11.0}, {"order": "spins opposed in all of the Co–Np pairs at 3.81 Å and none at 3.91 Å", "energy_meV_per_magnetic_atom": 18.1}, {"order": "Co opposed to Np (spins opposed in all of the Co–Np pairs at 3.81 Å and all at 3.91 Å)", "energy_meV_per_magnetic_atom": 27}]}, "structure": {"cell": {"a": 5.278, "c": 14.202}, "sites": [["Mg", "3a", 0, 0, 0], ["Mg", "3a", 0, 0, 0.4938], ["Co", "3a", 0, 0, 0.2062], ["Np", "3a", 0, 0, 0.7001], ["O", "9b", 0.0313, 0.3583, 0.7704], ["O", "9b", 0.0336, 0.668, 0.2723]], "relaxed_in": "r²SCAN+U (U = 2.3 eV on Co and 1 eV on Np)", "starting_structure": "a calculated one from the Alexandria database"}, "ground_state": {"method": "r²SCAN+U", "program": "dft", "energy_above_hull_meV_per_atom": 60}, "notes_on_the_results": {"notes": ["By their coarse meshes of k-points, the list's energies can be several meV off.", "This is the lowest state found from ten collinear starts. The list's distances and energies, per Co or Np atom, are from rougher runs with fewer k-points, on the structure relaxed from parallel spins. With the full k-points, and relaxed only where that promised a gain, the best other state of short period (spins opposed in 1/3 of the pairs at 3.81 Å and 1/3 at 3.91 Å) lies 9.2 meV per Co or Np atom higher. An order that turns over less often, as with two layers up and two down, or unevenly, as with one spin in four, lies closer to parallel spins, at +5.0 meV per Co or Np atom with the full k-points, but isn't counted as the best other state. The list leaves out further states, from +13.4 up.", "The electrons with a U may settle in several states, and this is the lowest that a search found in this cell."]}}